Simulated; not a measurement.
{"film": "amorphous In₂O₃", "defect": "none", "method": "Plane-wave PAW DFT in VASP 6.6.1, with the potentials In_d, Ga_d_GW, Zn, O and H, at 450 eV, in a periodic amorphous cell of about 72 metal atoms, made self-consistent at the one k-point (¼, ¼, ¼). Each run begins with a rough one in PBEsol, which in a charged cell gives a BRMIX warning, as it starts from neutral atoms. Every run is a single point at a structure that r²SCAN relaxed in our DFT code, in a cell that a learned potential had quenched. r²SCAN and LAK are meta-GGAs, and HSE06 is a screened hybrid. A shift is a core electron's binding energy, as XPS sees it, less its element's mean in the perfect cell. An initial-state shift has no hole, and is that of the depth of r²SCAN's 1s level, for the metals too. A shift with the hole comes from the cost in total energy of taking an electron from one atom's O 1s, In 3d, Ga 2p or Zn 2p shell and out of the cell, while the valence electrons relax, without spin, and the atoms and the other core electrons are held. That cost less the 1s level's depth is set against its mean over eight O, or two atoms of that metal, drawn at random from the perfect cell, and the difference is added to the initial-state shift. So a cell's drawn atoms of one element have the same mean shift in every method, and the methods' agreement on the metals is partly by construction. The crystals were relaxed in r²SCAN in VASP, and then run likewise. In, Ga and Zn count as bonded to O within 2.65, 2.35 and 2.5 Å, and to H within 2.45, 2.2 and 2.25, and H to O within 1.3.", "film's_making": "The film is modelled by 7 cubic, periodic and stoichiometric cells of 180 atoms, with no surface and no hydrogen of their own. A learned potential cooled each from a melt, at 30 K/ps from 1,900 to 700 K, at no pressure. Most compositions were cooled more slowly, but those like this one then tend to crystallise. 5 more of this film's cells were dropped for beginning to crystallise. r²SCAN relaxed the cells to zero pressure, though a cube keeps a shear stress of about 1 GPa, and aged them: it put a vacancy (neutral, and +2) or a proton at each O, or a hydride beside each metal atom, relaxed, undid that and relaxed again, and kept any form that was over 0.04 eV lower with no O–O or metal–metal bond. A wider search can still find lower ones. A sputtered or ALD film isn't made so, and its structure may differ.", "known_errors": "An initial-state shift can have the wrong sign beside a defect: in our first 450 or so defects, r²SCAN's hole added 0.4 to 1.0 eV at a hydroxyl, and took 0.3 to 1.0 eV from a metal with trapped electrons, 0.2 ± 0.1 from a hydride's metal and 0.1 ± 0.2 from an O beside a vacancy. Beside a charged defect that was alone, with no free carriers, the shifts would be roughly 0.2 eV higher for each positive charge and lower for each negative one, which can be 100% of them, and that isn't added. The few drawn atoms leave the zero of the shifts with a hole unsure by about 0.04 eV, or 8% of a shift of 0.5 eV. In five defects' cells, a cutoff of 600 eV or four k-points moved r²SCAN's shifts by at most 0.01 eV, or 2% of their mean size. Between gases, such shifts were within about 5% of those of PySCF with all electrons, though each metal had only two or three gases. No larger cell was tried, and no second code has repeated a film.", "lab_check": "Against hydroxyls' measured O 1s shifts in eight crystalline hydroxides and oxyhydroxides, r²SCAN's were 14% (0.16 eV) off on average, mostly too small, which passes our bar of 25%. LAK's and HSE06's were 12% off. In amorphous InGaZnO₄, ZnGa₂O₄ and ZnAl₂O₄, seven separations of O 1s from a metal's line, less the same in that metal's own oxide, were 92% (0.23 eV) off in r²SCAN, which misses that bar, though the sources themselves scatter by 0.1 to 0.3 eV. The shifts of metal–metal bonds in GaSe and InSe had the right sign and were 33% too small, but are too few for a test. No shift at a vacancy or a hydride was checked.", "series": "XPS shifts: perfect cells of amorphous In₂O₃", "cell": {"name": "cell 2", "atoms": "In72 O108", "side_Å": 13.55, "film's_density_g/cm³": 6.77}, "atoms": [{"line": "In 3d of atom 28", "neighbours": "O at 2.07, 2.07, 2.07, 2.16 and 2.19 Å; nearest metal In at 3.15 Å", "initial-state_shift_in_r²SCAN_eV": -0.34, "shift_with_the_hole_eV": {"r²SCAN": -0.31, "LAK": -0.32, "HSE06": -0.3}}, {"line": "In 3d of atom 39", "neighbours": "O at 2.08, 2.16, 2.21, 2.21, 2.23 and 2.27 Å; nearest metal In at 3.23 Å", "initial-state_shift_in_r²SCAN_eV": -0.06, "shift_with_the_hole_eV": {"r²SCAN": -0.08, "LAK": -0.07, "HSE06": -0.09}}, {"line": "O 1s of atom 76", "neighbours_(and_how_many_O_each_metal_has)": "In at 2.08 Å (5 O), In at 2.12 Å (6 O), In at 2.14 Å (6 O)", "initial-state_shift_in_r²SCAN_eV": 0.03, "shift_with_the_hole_eV": {"r²SCAN": -0.04, "LAK": -0.03, "HSE06": -0.05}}, {"line": "O 1s of atom 86", "neighbours_(and_how_many_O_each_metal_has)": "In at 2.09 Å (6 O), In at 2.15 Å (6 O), In at 2.18 Å (6 O), In at 2.32 Å (6 O)", "initial-state_shift_in_r²SCAN_eV": 0.01, "shift_with_the_hole_eV": {"r²SCAN": -0.01, "LAK": -0.02, "HSE06": 0.0}}, {"line": "O 1s of atom 90", "neighbours_(and_how_many_O_each_metal_has)": "In at 2.04 Å (5 O), In at 2.06 Å (6 O), In at 2.09 Å (5 O)", "initial-state_shift_in_r²SCAN_eV": -0.39, "shift_with_the_hole_eV": {"r²SCAN": -0.24, "LAK": -0.24, "HSE06": -0.24}}, {"line": "O 1s of atom 118", "neighbours_(and_how_many_O_each_metal_has)": "In at 2.02 Å (5 O), In at 2.15 Å (6 O), In at 2.17 Å (5 O)", "initial-state_shift_in_r²SCAN_eV": -0.09, "shift_with_the_hole_eV": {"r²SCAN": -0.11, "LAK": -0.09, "HSE06": -0.11}}, {"line": "O 1s of atom 122", "neighbours_(and_how_many_O_each_metal_has)": "In at 2.07 Å (5 O), In at 2.08 Å (6 O), In at 2.09 Å (5 O)", "initial-state_shift_in_r²SCAN_eV": -0.6, "shift_with_the_hole_eV": {"r²SCAN": -0.53, "LAK": -0.54, "HSE06": -0.55}}, {"line": "O 1s of atom 126", "neighbours_(and_how_many_O_each_metal_has)": "In at 2.15 Å (5 O), In at 2.15 Å (5 O), In at 2.18 Å (5 O), In at 2.41 Å (5 O)", "initial-state_shift_in_r²SCAN_eV": 0.21, "shift_with_the_hole_eV": {"r²SCAN": 0.04, "LAK": 0.03, "HSE06": 0.06}}, {"line": "O 1s of atom 130", "neighbours_(and_how_many_O_each_metal_has)": "In at 2.06 Å (5 O), In at 2.17 Å (5 O), In at 2.23 Å (5 O), In at 2.45 Å (6 O)", "initial-state_shift_in_r²SCAN_eV": 0.26, "shift_with_the_hole_eV": {"r²SCAN": 0.2, "LAK": 0.21, "HSE06": 0.22}}, {"line": "O 1s of atom 171", "neighbours_(and_how_many_O_each_metal_has)": "In at 2.05 Å (4 O), In at 2.07 Å (5 O), In at 2.08 Å (5 O)", "initial-state_shift_in_r²SCAN_eV": -0.11, "shift_with_the_hole_eV": {"r²SCAN": -0.01, "LAK": 0.0, "HSE06": 0.0}}], "initial-state_shifts_of_all_its_atoms_in_r²SCAN_eV": {"In": {"atoms": 72, "standard_deviation": 0.24, "least": -0.58, "most": 0.56, "mean_by_neighbours,_where_three_or_more_have_them": {"the 41 with 5 O": 0.07, "the 28 with 6 O": -0.12}}, "O": {"atoms": 108, "standard_deviation": 0.33, "least": -0.71, "most": 0.89, "mean_by_neighbours,_where_three_or_more_have_them": {"the 45 with In3": -0.23, "the 62 with In4": 0.16}}}, "mean_binding_energy_of_O_1s_less_a_metal_line's,_less_the_same_in_its_crystalline_oxide_eV": {"In 3d, against In₂O₃": {"r²SCAN": -0.13, "LAK": -0.11, "HSE06": -0.14}}, "mean_seconds_for_one_hole_on_16_vCPUs,_with_the_last_two_starting_from_r²SCAN's_orbitals": {"the start in PBEsol": 244, "r²SCAN": 384, "LAK": 524, "HSE06": 2038}, "run_times": ["r²SCAN ground state, with core levels and field gradients, in VASP (180 atoms): 587 s on 16 vCPUs (AMD EPYC).", "single points with a core hole in r²SCAN, then LAK, then HSE06, in VASP, 10 runs (180 atoms): 1,963 to 4,233 s each on 16 vCPUs (AMD EPYC, Intel Xeon).", "LAK ground state, with core levels and field gradients, in VASP (180 atoms): 774 s on 16 vCPUs (Intel Xeon).", "HSE06 ground state, with core levels and field gradients, in VASP (180 atoms): 3,316 s on 16 vCPUs (AMD EPYC)."]}